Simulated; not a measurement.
{"formula": "VWPt14", "space_group": "P4/mmm", "property": "magnetic ground state among collinear orders", "method": {"name": "r²SCAN", "program": "dft", "known_error": "On metals of V to Ni other than oxides and halides in our tests, it told rightly whether a magnet has a net moment or is an antiferromagnet in 82 of 96, made strong magnets' net moments 14% too large on average, and gave moments to 13 of 22 that have no magnetic order. Its competing phases and elements may have used any of our builds. Put on one zero, their energies agreed within 0.13 meV per atom in nine of ten, but about one magnetic run in fifty ended in another state."}, "notes": ["The moments are spins alone, and a site's is that within a sphere whose radius is about 0.4 of its atom's shortest bond.", "The values with spin–orbit coupling rest on a further run, with no atom moved and the spins started along c. All the others leave it out.", "Plain r²SCAN's moments in the antiferromagnetic metals that we tested were about right where the measured ones are large, but 1 to 2 μB too high where those are about 2 μB or less. Plain r²SCAN also gives moments, small or large, to many metals that have no magnetic order."], "caution": "Some of these results are doubtful; see the notes after them.", "values": {"magnetic_order": "antiferromagnetic", "kind_of_order_is_decided_in_this_method": true, "net_moment_μB_per_formula_unit": 0.0, "site_moments_μB": {"V": [1.41, -1.41]}, "with_spin_orbit": {"sizes_of_spin_moments_μB": {"V": 1.45}}, "without_it_on_the_same_k_points": {"sizes_of_spin_moments_μB": {"V": 1.46}}, "list_of_orders": [{"order": "the ground state's order (spins opposed in none of the V–V pairs at 5.55 Å and all at 7.88 Å)", "energy_meV_per_magnetic_atom": -5.6}, {"order": "parallel spins", "energy_meV_per_magnetic_atom": 0}, {"order": "spins opposed in 1/4 of the V–V pairs at 5.55 Å and all at 7.88 Å", "energy_meV_per_magnetic_atom": 19.0}, {"order": "spins opposed in half of the V–V pairs at 5.55 Å and none at 7.88 Å", "energy_meV_per_magnetic_atom": 26}, {"order": "spins opposed in all of the V–V pairs at 5.55 Å and all at 7.88 Å", "energy_meV_per_magnetic_atom": 53}]}, "structure": {"cell": {"a": 5.535, "c": 7.91}, "sites": [["V", "1a", 0, 0, 0], ["W", "1c", 0.5, 0.5, 0], ["Pt", "1b", 0, 0, 0.5], ["Pt", "1d", 0.5, 0.5, 0.5], ["Pt", "2e", 0, 0.5, 0.5], ["Pt", "2f", 0, 0.5, 0], ["Pt", "8r", 0.2501, 0.2501, 0.2401]], "relaxed_in": "r²SCAN", "starting_structure": "a calculated one from the Alexandria database"}, "ground_state": {"method": "r²SCAN", "program": "dft", "energy_above_hull_meV_per_atom": 24}, "notes_on_the_results": {"notes": ["By their coarse meshes of k-points, the list's energies can be several meV off.", "Spins are parallel out to 7.83 Å, and opposed in all of the V–V pairs at 7.91 Å and in all at 9.65 Å. The spins form alternating (001) layers, 7.9 Å apart.", "This is the lowest state found from eight collinear starts. The list's distances and energies, per V, are from rougher runs with fewer k-points, on the structure relaxed from parallel spins. With the two compared states relaxed and with the full k-points, this state lies 6.1 meV per V below parallel spins. The list leaves out further states, from +31 up."]}}